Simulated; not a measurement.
{"formula": "MgPd3Sn2", "space_group": "C2/m", "property": "Mössbauer parameters", "of": {"nucleus": "119Sn"}, "method": {"name": "r²SCAN", "program": "dft", "known_error": "In our tests its isomer shifts missed 27 measured ones by 0.12 mm/s on average, and its splittings were typically a quarter off, and too large for tin(II)."}, "notes": ["The parameters are for atoms at rest. Velocities are for the γ ray of 23.87 keV. The splitting has the sign of eQVzz, for the excited level's tabulated quadrupole moment Q of −132 mb (Stone, IAEA, INDC(NDS)-0833, 2021). A site's number counts its element's sites in the structure's order.", "The isomer shift is against CaSnO₃ or SnO₂, from the density at the nucleus by a straight line that is fitted to the measured shifts of 27 sites. How well it ranks similar crystals hasn't been tested.", "Spin–orbit coupling is left out, which can move the gradients at and beside Sn. In our tests it moved some heavy elements' by next to nothing, and Bi's in Bi₂Se₃ by over half.", "Where the asymmetry is near 1, the signs and Vzz's axis say little."], "caution": "The crystal's structure or ground state is in some doubt; see the notes after the results.", "values": {"sites": {"Sn1": {"isomer_shift_mm_per_s": 1.67, "quadrupole_splitting_mm_per_s": 0.91, "Vzz_1e21_V_per_m2": -10.5, "asymmetry": 0.49, "Vzz_axis": "along a (towards a neighbouring Pd)"}, "Sn2": {"isomer_shift_mm_per_s": 1.96, "quadrupole_splitting_mm_per_s": -1.56, "Vzz_1e21_V_per_m2": 17.7, "asymmetry": 0.62, "Vzz_axis": "at 65° to its shortest bond (to Pd)"}, "Sn3": {"isomer_shift_mm_per_s": 1.84, "quadrupole_splitting_mm_per_s": -1.23, "Vzz_1e21_V_per_m2": 13.3, "asymmetry": 0.87, "Vzz_axis": "along b"}}, "mean_isomer_shift_mm_per_s": 1.82}, "structure": {"cell": {"a": 18.36, "b": 4.276, "c": 8.653, "beta": 94.22}, "sites": [["Mg", "2a", 0, 0, 0], ["Mg", "4i", 0.1997, 0, 0.7221], ["Pd", "2d", 0, 0.5, 0.5], ["Pd", "4i", 0.0407, 0, 0.3098], ["Pd", "4i", 0.2302, 0, 0.3972], ["Pd", "4i", 0.3044, 0, 0.0859], ["Pd", "4i", 0.4265, 0, 0.8935], ["Sn", "4i", 0.1636, 0, 0.1097], ["Sn", "4i", 0.3628, 0, 0.5801], ["Sn", "4i", 0.4392, 0, 0.2203]], "relaxed_in": "r²SCAN", "starting_structure": "a guess, made by putting other elements into a known structure and scaling its cell"}, "ground_state": {"method": "r²SCAN", "program": "dft", "energy_above_hull_meV_per_atom": 95, "magnetic_order": "none"}, "notes_on_the_results": {"notes": ["By Löwdin's projections, Sn1's valence shell holds 1.45 s and 2.97 p electrons, of which the p orbital along the axis of Vzz holds 1.09 electrons, and the two across it 0.94 each on average; Sn2's valence shell holds 1.52 s and 2.73 p electrons, of which the p orbital along the axis of Vzz holds 0.76 electrons, and the two across it 0.99 each on average; Sn3's valence shell holds 1.50 s and 2.94 p electrons, of which the p orbital along the axis of Vzz holds 0.94 electrons, and the two across it 1.00 each on average. These counts move charge from anions to cations, so they compare only between sites with like neighbours, and to about 0.03 electron. In our tests such counts followed large changes of a gradient, but not always those of about 10%. In a few test crystals an s electron was worth about +3.6 mm/s of shift, and a p electron −0.4.", "The remaining notes are on the crystal's structure and ground state.", "The crystal's relaxation moved far from the starting structure."]}, "run_times": {"this_property": ["r²SCAN single point with electric field gradients, 2 runs (18 atoms): 21 s (270 k-points) and 27 s (600 k-points) on 16 vCPUs.", "r²SCAN single point (18 atoms, 270 k-points): 52 s on 16 vCPUs (Intel Xeon).", "Together these used 27 vCPU-minutes."]}}